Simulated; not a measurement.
{"formula": "B2S2O9", "space_group": "C2", "property": "infrared spectrum", "method": {"name": "r²SCAN+rVV10, from the harmonic vibrations at Γ and the Born charges, with the response to a field in r²SCAN", "program": "dft", "known_error": "In our tests of r²SCAN on 200 measured infrared and Raman lines of 41 crystals, half of the frequencies were within 1.6% and nine in ten within 7%, soft ones worst, but no intensity was compared with a measurement."}, "notes": ["By symmetry, the optical modes are 18A + 18B, seen in both Raman and infrared spectra.", "Only a few kinds of bond are examined in naming a mode's motion, so it may also stretch others.", "The lines are at their harmonic, transverse frequencies. Stability away from Γ wasn't calculated. Intensities are areas, averaged over directions and for a mole of the formula as it's written. A relative one has the largest as 100. Brackets give the direction of the field that is absorbed. Only the main shares of the kinetic energy are given.", "The remaining notes are on the crystal's structure and ground state.", "The gap in r²SCAN+rVV10 is typically 20 to 30% too narrow, by our tests."], "caution": "Some of these results are doubtful; see the notes after them.", "structure": {"cell": {"a": 7.769, "b": 4.151, "c": 8.459, "beta": 95.16}, "sites": [["B", "4c", 0.0019, 0, 0.8536], ["S", "4c", 0.1679, 0.4986, 0.7291], ["O", "2a", 0, 0.8552, 0], ["O", "4c", 0.0361, 0.7659, 0.7253], ["O", "4c", 0.1321, 0.2671, 0.8615], ["O", "4c", 0.166, 0.1614, 0.208], ["O", "4c", 0.1685, 0.3501, 0.5798]], "relaxed_in": "r²SCAN+rVV10", "starting_structure": "a calculated one from the Materials Project"}, "values": {"infrared_active_lines": 36, "strongest_line_cm-1": 851, "its_intensity_km_per_mol": 2206, "total_intensity_km_per_mol": 11542, "highest_polar_longitudinal_frequency_cm-1": 1456, "lines": [{"frequency_cm-1": 101, "symmetry": "A (∥ b)", "relative_intensity": 0, "raman_active": true, "kinetic_energy": "O 64%, S 29%"}, {"frequency_cm-1": 105, "symmetry": "B (⊥ b)", "relative_intensity": 0, "raman_active": true, "kinetic_energy": "O 67%, S 27%"}, {"frequency_cm-1": 164, "symmetry": "A (∥ b)", "relative_intensity": 0, "raman_active": true, "kinetic_energy": "O 73%, S 26%"}, {"frequency_cm-1": 202, "symmetry": "B (⊥ b)", "relative_intensity": 0, "raman_active": true, "kinetic_energy": "O 98%"}, {"frequency_cm-1": 214, "symmetry": "A (∥ b)", "relative_intensity": 0, "raman_active": true, "kinetic_energy": "O 93%"}, {"frequency_cm-1": 252, "symmetry": "B (⊥ b)", "relative_intensity": 1, "raman_active": true, "kinetic_energy": "O 95%"}, {"frequency_cm-1": 281, "symmetry": "A (∥ b)", "relative_intensity": 0, "raman_active": true, "kinetic_energy": "O 92%"}, {"frequency_cm-1": 299, "symmetry": "B (⊥ b)", "relative_intensity": 0, "raman_active": true, "kinetic_energy": "O 94%"}, {"frequency_cm-1": 325, "symmetry": "A (∥ b)", "relative_intensity": 3, "raman_active": true, "kinetic_energy": "O 94%"}, {"frequency_cm-1": 372, "symmetry": "B (⊥ b)", "relative_intensity": 1, "raman_active": true, "kinetic_energy": "O 93%"}, {"frequency_cm-1": 465, "symmetry": "A (∥ b)", "relative_intensity": 2, "raman_active": true, "kinetic_energy": "O 95%"}, {"frequency_cm-1": 466, "symmetry": "B (⊥ b)", "relative_intensity": 0, "raman_active": true, "kinetic_energy": "O 93%"}, {"frequency_cm-1": 519, "symmetry": "A (∥ b)", "relative_intensity": 1, "raman_active": true, "kinetic_energy": "O 90%"}, {"frequency_cm-1": 520, "symmetry": "B (⊥ b)", "relative_intensity": 2, "raman_active": true, "kinetic_energy": "O 50%, S 26%, B 24%"}, {"frequency_cm-1": 549, "symmetry": "A (∥ b)", "relative_intensity": 0, "raman_active": true, "kinetic_energy": "O 57%, S 23%, B 20%"}, {"frequency_cm-1": 556, "symmetry": "B (⊥ b)", "relative_intensity": 63, "raman_active": true, "kinetic_energy": "O 58%, S 25%, B 18%"}, {"frequency_cm-1": 609, "symmetry": "A (∥ b)", "relative_intensity": 13, "raman_active": true, "kinetic_energy": "O 83%"}, {"frequency_cm-1": 615, "symmetry": "B (⊥ b)", "relative_intensity": 0, "raman_active": true, "kinetic_energy": "O 88%"}, {"frequency_cm-1": 629, "symmetry": "A (∥ b)", "relative_intensity": 31, "raman_active": true, "kinetic_energy": "O 58%, B 22%, S 20%"}, {"frequency_cm-1": 650, "symmetry": "B (⊥ b)", "relative_intensity": 11, "raman_active": true, "kinetic_energy": "O 66%, S 23%"}, {"frequency_cm-1": 657, "symmetry": "A (∥ b)", "relative_intensity": 4, "raman_active": true, "kinetic_energy": "O 73%, S 20%"}, {"frequency_cm-1": 674, "symmetry": "B (⊥ b)", "relative_intensity": 6, "raman_active": true, "kinetic_energy": "O 57%, B 41%"}, {"frequency_cm-1": 767, "symmetry": "B (⊥ b)", "relative_intensity": 74, "raman_active": true, "kinetic_energy": "O 48%, B 48%", "motion": "stretches B–O"}, {"frequency_cm-1": 773, "symmetry": "A (∥ b)", "relative_intensity": 0, "raman_active": true, "kinetic_energy": "B 52%, O 45%", "motion": "stretches B–O"}, {"frequency_cm-1": 835, "symmetry": "B (⊥ b)", "relative_intensity": 7, "raman_active": true, "kinetic_energy": "O 54%, B 42%", "motion": "stretches B–O"}, {"frequency_cm-1": 851, "symmetry": "A (∥ b)", "relative_intensity": 100, "raman_active": true, "kinetic_energy": "O 55%, B 43%", "motion": "stretches B–O"}, {"frequency_cm-1": 980, "symmetry": "A (∥ b)", "relative_intensity": 5, "raman_active": true, "kinetic_energy": "O 49%, S 38%", "motion": "stretches S–O"}, {"frequency_cm-1": 985, "symmetry": "B (⊥ b)", "relative_intensity": 14, "raman_active": true, "kinetic_energy": "O 54%, S 35%", "motion": "stretches S–O"}, {"frequency_cm-1": 998, "symmetry": "B (⊥ b)", "relative_intensity": 44, "raman_active": true, "kinetic_energy": "O 53%, S 38%", "motion": "stretches S–O"}, {"frequency_cm-1": 1022, "symmetry": "A (∥ b)", "relative_intensity": 13, "raman_active": true, "kinetic_energy": "O 50%, S 35%, B 15%", "motion": "stretches S–O"}, {"frequency_cm-1": 1024, "symmetry": "A (∥ b)", "relative_intensity": 4, "raman_active": true, "kinetic_energy": "O 89%", "motion": "stretches S–O"}, {"frequency_cm-1": 1040, "symmetry": "B (⊥ b)", "relative_intensity": 14, "raman_active": true, "kinetic_energy": "O 93%", "motion": "stretches S–O"}, {"frequency_cm-1": 1210, "symmetry": "A (∥ b)", "relative_intensity": 4, "raman_active": true, "kinetic_energy": "B 78%, O 22%", "motion": "stretches B–O"}, {"frequency_cm-1": 1287, "symmetry": "B (⊥ b)", "relative_intensity": 94, "raman_active": true, "kinetic_energy": "O 57%, B 38%", "motion": "stretches B–O"}, {"frequency_cm-1": 1413, "symmetry": "B (⊥ b)", "relative_intensity": 6, "raman_active": true, "kinetic_energy": "O 58%, S 35%", "motion": "stretches S–O"}, {"frequency_cm-1": 1447, "symmetry": "A (∥ b)", "relative_intensity": 5, "raman_active": true, "kinetic_energy": "O 57%, S 42%", "motion": "stretches S–O"}]}, "ground_state": {"method": "r²SCAN+rVV10", "program": "dft", "energy_above_hull_meV_per_atom": 0, "magnetic_order": "none"}, "notes_on_the_results": {"notes": ["The second strongest line, at 1287 cm⁻¹, is 94% as strong as the strongest, so a small error could make them change places.", "The Born charges, as means over directions and each element's atoms, are 2.76 for B, 3.76 for S and −1.45 for O. A line's dipole needn't follow from the mean Born charges, since their principal values run from −2.90 to −0.77 for O."]}, "run_times": {"this_property": ["r²SCAN+rVV10 finite-difference Γ-point phonons with their ground state (13 atoms, 72 k-points): 66 s on 16 vCPUs (AMD EPYC).", "r²SCAN DFPT permittivity and Born charges with their ground state (13 atoms, 72 k-points, further k-points of its own for the field's response): 12 s on 16 vCPUs (AMD EPYC).", "Together these used 21 vCPU-minutes."]}}